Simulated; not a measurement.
{"formula": "Mg4In2Bi", "space_group": "I-42d", "property": "optical response and colour of a metal", "method": {"name": "r²SCAN", "program": "dft", "known_error": "In our tests on 21 metals, its reflectance near 633 nm missed the measured one by 4 percentage points in the median, but by 19 to 28 in copper, TiN and AuAl₂, and in an earlier test by 38 in VN."}, "notes": ["The spectrum is that of independent particles, without local fields or spin–orbit coupling. The free electrons' damping isn't calculated, but taken as 0.1 eV. The transitions between bands are smeared by 0.1 eV, and their lifetimes, which would smooth peaks and dips, are left out.", "A reflectance is a flat surface's at normal incidence, and the colour is that of its mirror reflection in daylight. They and ε are means over polarisations. The film is free-standing and has that mean ε, and the sunlight is AM1.5G. The sphere is far smaller than the wavelength, and a value for a range is a mean over photon energy.", "The lowest plasmon is taken as the first energy at which ε₁ rises through zero with an ε₂ under 2, or under 5 if that zero is sharp. The strongest peak of energy loss can lie far higher. Over 8 eV ε₁ often grazes zero, so the plasmon can be many eV wide, and another zero could have counted. Its energy hasn't been tested against measurement."], "values": {"unscreened_plasma_energy_of_free_electrons_eV": 4.05, "polarisation_of_plasmon_and_onset": "none, as they are those of the mean ε", "lowest_plasmon_eV": 11.46, "interband_onset_eV": null, "reflectance_percent": {"450 nm": 74, "550 nm": 74, "633 nm": 76, "650 nm": 76}, "permittivity_at_633_nm": {"ε1": -21, "ε2": 21}, "interband_ε2": {"0.5 eV": 149, "0.75 eV": 104, "1 eV": 61, "1.25 eV": 45, "1.5 eV": 35, "2 eV": 20, "3 eV": 9.2, "5 eV": 2.5}, "plasmonic_quality_−ε1/ε2_at_633_nm": 0.97, "colour_CIELAB": {"L*": 89, "a*": 2, "b*": 0, "C*": 2}, "sunlight_absorbed_by_an_opaque_piece_percent": 23, "daylight_through_a_10_nm_film_percent": 19, "width_of_hyperbolic_range_eV": 0.0, "absorption_of_a_small_sphere_in_water_um2_per_um3": {"400 to 700 nm": 11, "700 to 1350 nm": 2.5}, "mean_interband_ε2_from_800_to_2500_nm": 74}, "structure": {"cell": {"a": 8.779, "c": 9.104}, "sites": [["Mg", "16e", 0.0835, 0.1669, 0.293], ["In", "8d", 0.3813, 0.25, 0.125], ["Bi", "4a", 0, 0, 0]], "relaxed_in": "r²SCAN", "starting_structure": "a calculated one from the Alexandria database"}, "ground_state": {"method": "r²SCAN", "program": "dft", "energy_above_hull_meV_per_atom": 138, "magnetic_order": "none"}, "notes_on_the_results": {"notes": ["The free electrons' plasma energy is 4.05 eV (4.1 across c and 4.0 along c). With the transitions between bands, the lowest plasmon lies at 11.46 eV, where the mean ε₁ rises through zero and ε₂, with the free electrons' part, is 0.25.", "The mean ε₂ of the transitions between bands is already over 1 at 0.3 eV, the lowest energy that is looked at, so no onset is given. A clear window, in which it stays under 1 just above the plasmon, is looked for only where the plasmon lies under 5 eV.", "At 633 nm, depending on the polarisation, it reflects 75% across c and 77% along c, a contrast of 2 points.", "The absorption of a small sphere of it in water has no strong, clear peak between 0.5 and 5 eV, but rises to 166 μm² per μm³ by 5 eV. The sphere's plasmon needs ε₁ near −3.5 and a small ε₂."]}, "run_times": {"this_property": ["r²SCAN single point with independent-particle optics (14 atoms, 192 k-points, 48-point k-mesh for the optics, 179 bands, k·p interpolation between the k-points): 2.4 min on 4 vCPUs (Intel Xeon)."]}}